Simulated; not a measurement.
{"reaction": "InMe2(NH2) → InMe2 + NH2", "what": "Loss of NH2 from amidodimethylindium as a radical, in the gas", "ligands": {"Me": "methyl", "NH2": "amido"}, "about": "Each species is calculated as one uncharged molecule in vacuum, in its lowest form found, whatever its form in a real solid, liquid or vapour. Molecules are chosen to fill series, and some have never been made.", "series": ["Loss of NH2 from MMe2(NH2) as a radical, in the gas", "Loss of X from InMe2X as a radical, in the gas", "Loss of NH2 from In(NH2)Z2 as a radical, in the gas", "Loss of NH2 from In(NH2)ₙMe₃₋ₙ as a radical, in the gas"], "method": {"program": "The DFT code, in Gaussian basis sets, with all electrons and scalar relativity (X2C).", "structures": "Shapes, conformers and spins were searched with the learned potential OrbMol-v2. The lowest few of each spin were then relaxed in PBE0-D3(BJ), which also gave the harmonic vibrations. That used x2c-TZVPPall on C and H, and the energies' basis on other atoms.", "energies": "Single points on those structures, each with a search for lower electronic states, in x2c-TZVPPall (quadruple zeta from K on) with added diffuse functions, and with no counterpoise correction. Open shells are unrestricted, and so is a singlet where that lowers it. Each species has the spin that is lowest in ωB97M-V, which is the main method. ωB97M(2) is a double hybrid.", "CCSD(T)": "On restricted Hartree–Fock orbitals, in x2c-TZVPPall, plus MP2's change on going to x2c-QZVPPall with added diffuse functions. Hf to Hg instead have cc-pwCVTZ-PP and cc-pwCVQZ-PP, with core potentials. The valence is correlated, with any shells just under it, and the rest is frozen. It isn't extrapolated to a complete basis.", "thermal_terms": "An ideal gas at 1 bar, of rigid rotors with PBE0-D3(BJ)'s unscaled harmonic vibrations. The entropy of modes under about 100 cm⁻¹ is damped by Grimme's formula. Only one conformer counts, so entropies and free energies of floppy molecules are rough. All the methods share these terms, and the spin–orbit shift.", "charges_and_bond_orders": "Intrinsic charges and spin populations come from the DFT code's own form of intrinsic atomic orbitals, and bond orders are Wiberg–Mayer indices in similar orbitals.", "spin_orbit_coupling": "Its shift is that of self-consistent two-component PBE0, in a triple-zeta basis with spin–orbit core potentials on heavy atoms. A light degenerate radical has its first-order lowering instead, and a free F, Cl or Br atom has its hydride's shift plus that lowering (an atom's from the DFT code's built-in PBE atom)."}, "check_against_measurements": "This reaction counts as unchecked, as the check had too few cases like it. On 36 measured main-group bond enthalpies (nearly all to H, halogens or alkyls, and none of them to Ga or In), ωB97M-V is off by a mean of 10 kJ/mol (3.1%), and passes the marks that were set beforehand.", "check_of_the_search": "Of 139 random reactions that were searched again, with 2.5 times the effort and other random starts, 0 of 263 species and 2 of 32 saddles came out over 4 kJ/mol lower. The largest fall in a barrier was 41 kJ/mol (13%). The reaction enthalpies moved by a mean of 0.1 kJ/mol (0.04%). That leaves out 1 whose repeat hadn't ended.", "products_less_reactants": {"enthalpy_at_298_K_kJ_per_mol": {"ωB97M-V": 324.4, "PBE0-D3(BJ)": 309.0, "r²SCAN-D4": 299.6, "ωB97M(2)": 327.9, "CCSD(T)": 322.1}, "agreement": "The 5 values agree on its sign. They span 28 kJ/mol, or 9% of ωB97M-V's.", "its_parts_kJ_per_mol": {"ωB97M-V electronic energy": 339.4, "spin–orbit shift": -0.3, "PBE0-D3(BJ) zero-point energy": -18.2, "heating to 298 K": 3.4}, "PBE0-D3(BJ)_entropy_at_298_K_J_per_mol_K": 154, "ωB97M-V_Gibbs_energy_at_1_bar_kJ_per_mol": {"298 K": 278, "500 K": 246, "700 K": 214}, "D3(BJ)_dispersion's_part_of_PBE0's_value_kJ_per_mol": 3.8}, "the_broken_bond_in_PBE0-D3(BJ)": {"ligand": "NH2", "distances_Å": {"In–N": 2.024}, "bond_order": 0.97, "relaxed_force_constant_N_per_m": 280, "ligand's_intrinsic_charge_e": -0.4, "ligand's_Bader_charge_e": -0.59, "electronic_energy_to_part_the_unrelaxed_fragments_kJ_per_mol": 333, "their_relaxation_afterwards_kJ_per_mol": {"the rest": -7, "the ligand": -4}}, "ceilings_on_the_rate": {"method": "A rough ceiling, as no path was searched: the equilibrium constant, times the rate at which the two products would rejoin if every collision of hard spheres 5 Å across did so, and at most kT/h. A barrier to rejoining, a change of spin or the need to line up makes the real rate lower, perhaps by powers of ten. It's the forward rate alone, in the high-pressure limit, so a small molecule at a reactor's pressure can be far slower, and a surface far faster. The rates aren't checked against measurements, and an error of 10 kJ/mol changes one 8-fold at 300 °C. The methods share their entropies, whose error can be tenfold too, and isn't in the spread.", "200 °C": {"log10_of_the_rate_per_s": {"ωB97M-V": -17.6, "PBE0-D3(BJ)": -15.9, "r²SCAN-D4": -14.9, "ωB97M(2)": -18.0, "CCSD(T)": -17.4}, "spread_across_methods_in_powers_of_ten": 3.1, "in_ωB97M-V": {"set_by": "the products' parting", "ΔH_kJ_per_mol": 323, "log10_of_the_prefactor_of_exp(−ΔH/RT)_per_s": 18.1}}, "300 °C": {"log10_of_the_rate_per_s": {"ωB97M-V": -11.4, "PBE0-D3(BJ)": -10.0, "r²SCAN-D4": -9.1, "ωB97M(2)": -11.7, "CCSD(T)": -11.2}, "spread_across_methods_in_powers_of_ten": 2.6, "in_ωB97M-V": {"set_by": "the products' parting", "ΔH_kJ_per_mol": 322, "log10_of_the_prefactor_of_exp(−ΔH/RT)_per_s": 18.0}}, "400 °C": {"log10_of_the_rate_per_s": {"ωB97M-V": -7.0, "PBE0-D3(BJ)": -5.8, "r²SCAN-D4": -5.1, "ωB97M(2)": -7.3, "CCSD(T)": -6.9}, "spread_across_methods_in_powers_of_ten": 2.2, "in_ωB97M-V": {"set_by": "the products' parting", "ΔH_kJ_per_mol": 321, "log10_of_the_prefactor_of_exp(−ΔH/RT)_per_s": 17.9}}}, "species": [{"species": "InMe2(NH2)", "name": "amidodimethylindium", "formula": "C2H8InN", "spin": "singlet", "starts_relaxed": {"by the learned potential": 24, "by DFT, until clearly higher": 1}, "in_PBE0-D3(BJ)": {"bonds_to_the_centre": [{"ligand": "Me", "count": 2, "distances_Å": {"In–C": 2.149}, "bond_order": 0.86, "relaxed_force_constant_N_per_m": 194, "ligand's_intrinsic_charge_e": -0.32}, {"ligand": "NH2", "count": 1, "distances_Å": {"In–N": 2.024}, "bond_order": 0.97, "relaxed_force_constant_N_per_m": 280, "ligand's_intrinsic_charge_e": -0.4}], "angles_degrees": {"C–In–C": [133], "C–In–N": [114]}, "centre's_charge_e": {"intrinsic": 1.03, "Bader": 1.35}, "dipole_moment_D": 0.43, "highest_filled_level_eV": -6.58, "orbital_gap_eV": 6.01, "zero_point_energy_kJ_per_mol": 249.8, "entropy_at_298_K_J_per_mol_K": 380, "strongest_harmonic_infrared_bands_[cm⁻¹,km/mol]": [[166, 47], [526, 40], [592, 93], [725, 54], [739, 47]], "atoms_Å": "In 0.000 0.000 0.000; C -0.190 -1.959 -0.862; H -1.208 -2.338 -0.782; H 0.094 -1.927 -1.915; H 0.481 -2.651 -0.351; C -1.341 1.213 1.161; H -1.426 2.202 0.711; H -0.945 1.332 2.171; H -2.332 0.767 1.225; N 1.791 0.876 -0.352; H 2.546 0.448 -0.861; H 2.064 1.782 -0.010"}}, {"species": "InMe2", "name": "dimethylindium", "formula": "C2H6In", "spin": "doublet", "⟨S²⟩_in_ωB97M-V": 0.754, "starts_relaxed": {"by the learned potential": 16, "by DFT, until clearly higher": 1}, "in_PBE0-D3(BJ)": {"bonds_to_the_centre": [{"ligand": "Me", "count": 2, "distances_Å": {"In–C": 2.196}, "bond_order": 0.87, "relaxed_force_constant_N_per_m": 154, "ligand's_intrinsic_charge_e": -0.31}], "angles_degrees": {"C–In–C": [118]}, "centre's_charge_e": {"intrinsic": 0.63, "Bader": 0.77}, "centre's_intrinsic_spin_population": 0.71, "dipole_moment_D": 0.25, "highest_filled_level_eV": -4.88, "orbital_gap_eV": 2.68, "zero_point_energy_kJ_per_mol": 181.3, "entropy_at_298_K_J_per_mol_K": 340, "strongest_harmonic_infrared_bands_[cm⁻¹,km/mol]": [[467, 48], [718, 47], [3043, 39], [3134, 24], [3164, 14]], "atoms_Å": "In 0.000 0.000 0.000; C 1.225 0.946 -1.559; H 1.843 1.720 -1.097; H 1.878 0.186 -1.992; H 0.613 1.384 -2.345; C 0.968 -0.555 1.892; H 0.259 -0.539 2.718; H 1.372 -1.564 1.794; H 1.788 0.138 2.093"}}, {"species": "NH2", "name": "aminyl radical", "formula": "H2N", "smiles": "[NH2]", "spin": "doublet", "⟨S²⟩_in_ωB97M-V": 0.753}], "run_times": ["search over shapes, conformers and spins, with the learned potential OrbMol-v2, 3 runs (3 to 12 atoms): 13 to 36 s each on 4 vCPUs (AMD EPYC).", "PBE0-D3(BJ) relaxations and vibrations, in the DFT code, 3 runs (3 to 12 atoms): 11 to 76 s each on 4 vCPUs (AMD EPYC).", "single points in four functionals, with PBE0's charges and bond orders, in the DFT code, 3 runs (3 to 12 atoms): 13 to 79 s each on 4 vCPUs (AMD EPYC).", "PBE0 single points without and with spin–orbit coupling, in the DFT code, 3 runs (3 to 12 atoms): 6 to 22 s each on 4 vCPUs (AMD EPYC).", "CCSD(T) in a triple-zeta basis, and MP2 in a quadruple-zeta one, in the DFT code (12 atoms): 18 s on 16 vCPUs (AMD EPYC).", "CCSD(T) in a triple-zeta basis, and MP2 in a quadruple-zeta one, in the DFT code (9 atoms): 49 s on 8 vCPUs (AMD EPYC).", "CCSD(T) in a triple-zeta basis, and MP2 in a quadruple-zeta one, in the DFT code (3 atoms): 6 s on 4 vCPUs (AMD EPYC).", "PBE0-D3(BJ) single points of the two unrelaxed fragments, in the DFT code (9 atoms): 6 s on 4 vCPUs (AMD EPYC)."]}